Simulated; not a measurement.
{"formula": "PuMn2Si2", "space_group": "I4/mmm", "property": "plasma frequency and Fermi velocity", "method": {"name": "r²SCAN", "program": "The DFT code and BoltzTraP2 26.3.1", "known_error": "In our tests on 28 metals, its plasma frequencies missed the measured ones by 13% in the median and were mostly too high, most of all in the magnets Fe and FeSn, at 1.7 and 2.6 times the measured."}, "notes": ["BoltzTraP2 interpolated the bands from 404 irreducible k-points. The sums over the Fermi surface are at 300 K, without spin–orbit coupling, averaged over magnetic domains. The plasma frequency is Drude's, unscreened. All electrons are taken to have one mean free path λ, which isn't calculated. Correlations that make electrons heavier are left out.", "In reality an actinide's 5f bands are much changed by spin–orbit coupling and by correlation, which are left out, so these figures are only a rough guide wherever those bands reach the Fermi level.", "These are the figures of the magnetic order that is given, and can change much with that order.", "The remaining notes are on the crystal's structure and ground state.", "A partly filled 5f shell has several states in r²SCAN, and a calculation can end in one that is up to 0.1 eV per atom above the lowest, with another gap and another ranking of the magnetic orders. In our tests, r²SCAN's volumes for metals with moments on plutonium ran from 6% too small to 10% too large.", "The ground state's moments on plutonium are the spins alone, without the orbital moments that spin–orbit coupling brings. The real moments on plutonium, and their order, may be quite different, and in many such metals they vanish.", "DFT can miss strong correlation in the 5f bands of plutonium, so the real states at the Fermi level may be quite different.", "r²SCAN can give a metal moments that are too large, or that the real one lacks, and can choose the wrong order.", "r²SCAN's large moments on Mn made several metals' volumes over 5% too large in our tests."], "caution": "The crystal's structure or ground state is in some doubt; see the notes after the results.", "structure": {"cell": {"a": 4.015, "c": 10.503}, "sites": [["Pu", "2a", 0, 0, 0], ["Mn", "4d", 0, 0.5, 0.25], ["Si", "4e", 0, 0, 0.3873]], "relaxed_in": "r²SCAN", "starting_structure": "a calculated one from the Materials Project"}, "values": {"plasma_frequency_eV": 1.44, "rms_fermi_velocity_1e5_m_per_s": 1.97, "resistivity_times_mean_free_path_1e-16_ohm_m2": 53.0, "lowest_plasma_frequency_eV": 1.36, "highest_plasma_frequency_eV": 1.59, "resistivity_times_mean_free_path_along_best_axis_1e-16_ohm_m2": 48.3, "resistivity_times_mean_free_path_along_worst_axis_1e-16_ohm_m2": 55.7}, "ground_state": {"method": "r²SCAN", "program": "dft", "energy_above_hull_meV_per_atom": 0, "magnetic_order": "antiferromagnetic"}, "notes_on_the_results": {"notes": ["The plasma frequency is 1.36 eV in the ab plane and 1.59 along c, with a root mean square of 1.44. On their own k-mesh, these sums have 0.34 states per eV and atom at the Fermi level.", "The resistivity times λ is 55.7 × 10⁻¹⁶ Ω m² in the ab plane and 48.3 along c, with a harmonic mean of 53.0.", "The remaining notes are on the crystal's structure and ground state.", "In its magnetic order, a distortion strains the crystal by up to 2.2% and shifts atoms by up to 0.04 Å, which is averaged out in the structure that is given.", "Spin–orbit coupling takes the ground state's density of states at the Fermi level from 0.39 to 0.25 per eV per atom."]}, "run_times": {"this_property": ["r²SCAN single point with band energies, 3 runs (10 atoms, 648 k-points, spin-polarised): from 44 s (bands at 320 k-points) to 80 s (bands at 404 k-points) on 16 vCPUs (AMD EPYC), summing to 3.0 min.", "BoltzTraP2, band interpolation and Boltzmann transport, 2 runs (10 atoms, 16 bands): 6 s (134 irreducible k-points) and 7 s (404 irreducible k-points) on 4 vCPUs (AMD EPYC).", "Together these used 49 vCPU-minutes."]}}